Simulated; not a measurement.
{"formula": "K2HAsO4·6H2O", "space_group": "Cc", "property": "dielectric response", "method": {"name": "r²SCAN perturbation theory, at 0 K", "program": "dft"}, "notes": ["Harmonic stretches of bonds to H lie several per cent above the real ones.", "Any group that turns in the real crystal, and would add to the static permittivity, is held here in one orientation.", "The indices and the reflectance, at normal incidence, hold well below the gap and above the vibrations, and the polarisability is by Clausius and Mossotti's relation. A single permittivity is a mean over directions, and the single index and the reflectance follow from the mean electronic permittivity. The principal indices are listed lowest first, and the birefringence is their spread.", "Tensors have x along a and y in the plane of a and b, and a Born tensor is that of the atom at its site's listed position, with a row for each direction of the field. An element's sites are numbered in the structure's order.", "The listed frequencies are harmonic, at Γ and transverse, with each degenerate set given once. Stability away from Γ wasn't calculated.", "The static permittivity is for a cell that keeps its shape, so it leaves out any part from a piezoelectric strain.", "The remaining notes are on the crystal's structure and ground state.", "The gap in r²SCAN is typically 20 to 30% too narrow, by our tests."], "values": {"static_permittivity": 5.16, "electronic_permittivity": 2.18, "ionic_permittivity": 2.98, "refractive_index": 1.48, "principal_refractive_indices": [1.468, 1.478, 1.486], "birefringence": 0.017, "reflectance_below_the_gap": 0.037, "electronic_polarisability_Å3_per_formula_unit": 18.2, "static_permittivity_tensor": [[5.7, 0, -0.51], [0, 4.51, 0], [-0.51, 0, 5.27]], "electronic_permittivity_tensor": [[2.18, 0, -0.03], [0, 2.18, 0], [-0.03, 0, 2.18]], "born_charges_e": [{"site": "K1", "mean": 1.17, "tensor": [[1.15, 0.02, 0.03], [0, 1.16, 0.08], [0.01, 0.06, 1.19]]}, {"site": "K2", "mean": 1.16, "tensor": [[1.15, -0.03, -0.02], [0.02, 1.22, -0.04], [0.02, 0, 1.12]]}, {"site": "H1", "mean": 0.57, "tensor": [[0.58, 0.41, -0.13], [0.51, 0.81, -0.12], [-0.13, -0.08, 0.31]]}, {"site": "H2", "mean": 0.52, "tensor": [[0.35, -0.13, 0.11], [-0.15, 0.62, -0.23], [0.17, -0.31, 0.57]]}, {"site": "H3", "mean": 0.55, "tensor": [[0.46, 0.15, 0.3], [0.23, 0.51, 0.29], [0.42, 0.33, 0.7]]}, {"site": "H4", "mean": 0.64, "tensor": [[0.3, 0.07, -0.32], [0.09, 0.3, -0.26], [-0.23, -0.15, 1.31]]}, {"site": "H5", "mean": 0.51, "tensor": [[0.7, -0.07, -0.13], [-0.09, 0.33, 0.03], [-0.18, 0.04, 0.49]]}, {"site": "H6", "mean": 0.6, "tensor": [[0.31, -0.29, -0.1], [-0.2, 1.03, 0.29], [-0.06, 0.29, 0.45]]}, {"site": "H7", "mean": 0.65, "tensor": [[0.94, -0.23, -0.53], [-0.38, 0.36, 0.32], [-0.49, 0.2, 0.65]]}, {"site": "H8", "mean": 0.54, "tensor": [[0.73, -0.17, 0.33], [-0.26, 0.32, -0.26], [0.28, -0.17, 0.56]]}, {"site": "H9", "mean": 0.55, "tensor": [[0.31, -0.01, 0.09], [-0.03, 0.4, -0.29], [0.09, -0.24, 0.94]]}, {"site": "H10", "mean": 0.61, "tensor": [[1.03, -0.34, -0.24], [-0.31, 0.36, 0.08], [-0.4, 0.16, 0.43]]}, {"site": "H11", "mean": 0.58, "tensor": [[1.15, 0.07, 0.3], [0.22, 0.24, 0.14], [0.21, 0.07, 0.35]]}, {"site": "H12", "mean": 0.68, "tensor": [[0.39, 0.52, 0.13], [0.23, 1.23, 0.25], [0.1, 0.42, 0.41]]}, {"site": "H13", "mean": 0.56, "tensor": [[0.55, -0.42, -0.06], [-0.36, 0.85, 0.02], [-0.11, 0.12, 0.27]]}, {"site": "As", "mean": 2.97, "tensor": [[2.81, -0.11, -0.17], [-0.2, 3.08, -0.05], [-0.18, -0.09, 3.04]]}, {"site": "O1", "mean": -1.67, "tensor": [[-1.53, 0.1, 0.28], [0.07, -1.47, -0.11], [0.37, -0.06, -2.0]]}, {"site": "O2", "mean": -1.0, "tensor": [[-0.98, 0.1, -0.04], [0.12, -1.0, 0.07], [-0.03, 0.07, -1.01]]}, {"site": "O3", "mean": -1.59, "tensor": [[-1.6, 0.35, 0.18], [0.36, -1.93, -0.07], [0.18, -0.03, -1.23]]}, {"site": "O4", "mean": -1.52, "tensor": [[-1.6, -0.44, 0.21], [-0.38, -1.5, 0.26], [0.16, 0.26, -1.46]]}, {"site": "O5", "mean": -1.16, "tensor": [[-0.84, 0.07, 0.06], [0.07, -1.16, 0.14], [-0.06, 0.12, -1.48]]}, {"site": "O6", "mean": -1.19, "tensor": [[-1.17, 0.37, 0.13], [0.33, -1.16, -0.02], [0.15, -0.05, -1.24]]}, {"site": "O7", "mean": -1.19, "tensor": [[-1.08, 0.3, 0.17], [0.26, -1.21, 0.05], [0.17, 0.15, -1.27]]}, {"site": "O8", "mean": -1.08, "tensor": [[-1.26, 0.29, -0.02], [0.35, -1.03, 0.13], [0.04, 0.03, -0.94]]}, {"site": "O9", "mean": -1.36, "tensor": [[-1.48, -0.32, -0.5], [-0.22, -1.31, -0.2], [-0.47, -0.24, -1.29]]}, {"site": "O10", "mean": -1.1, "tensor": [[-1.37, -0.2, -0.06], [-0.33, -1.06, -0.06], [0, -0.02, -0.87]]}], "infrared_active_frequencies_cm-1": [42, 44, 45, 46, 67, 70, 73, 75, 78, 84, 86, 88, 91, 95, 97, 100, 106, 116, 119, 120, 121, 125, 131, 137, 146, 152, 154, 158, 159, 160, 164, 171, 173, 176, 180, 181, 185, 189, 194, 198, 198, 204, 211, 218, 221, 223, 229, 238, 241, 241, 250, 255, 258, 275, 279, 293, 295, 329, 333, 340, 343, 379, 382, 391, 397, 397, 401, 545, 546, 580, 583, 611, 613, 634, 639, 639, 650, 663, 666, 667, 672, 679, 687, 689, 696, 703, 707, 731, 734, 760, 762, 778, 786, 791, 796, 802, 810, 828, 830, 832, 836, 844, 846, 858, 864, 886, 889, 922, 932, 986, 989, 1016, 1019, 1272, 1274, 1628, 1629, 1639, 1642, 1656, 1658, 1662, 1663, 1704, 1712, 1715, 1718, 3014, 3016, 3198, 3201, 3224, 3248, 3298, 3305, 3314, 3320, 3391, 3392, 3412, 3415, 3428, 3433, 3455, 3463, 3472, 3475, 3483, 3489, 3527, 3542, 3570, 3572], "permittivity_that_each_adds": [0.0, 0.0, 0.11, 0.17, 0.02, 0.15, 0.03, 0.21, 0.0, 0.16, 0.0, 0.04, 0.02, 0.0, 0.08, 0.02, 0.0, 0.14, 0.07, 0.02, 0.02, 0.0, 0.0, 0.1, 0.04, 0.01, 0.01, 0.08, 0.06, 0.01, 0.0, 0.06, 0.06, 0.01, 0.05, 0.02, 0.01, 0.01, 0.0, 0.01, 0.02, 0.02, 0.07, 0.02, 0.0, 0.0, 0.11, 0.02, 0.01, 0.01, 0.01, 0.0, 0.01, 0.04, 0.01, 0.0, 0.0, 0.03, 0.01, 0.01, 0.0, 0.04, 0.0, 0.09, 0.03, 0.01, 0.0, 0.03, 0.0, 0.02, 0.01, 0.01, 0.02, 0.01, 0.01, 0.01, 0.03, 0.04, 0.03, 0.01, 0.01, 0.01, 0.0, 0.01, 0.0, 0.01, 0.0, 0.0, 0.01, 0.0, 0.01, 0.0, 0.0, 0.01, 0.0, 0.03, 0.0, 0.02, 0.0, 0.0, 0.02, 0.01, 0.0, 0.01, 0.0, 0.01, 0.02, 0.01, 0.0, 0.0, 0.0, 0.01, 0.0, 0.0, 0.0, 0.0, 0.0, 0.0, 0.0, 0.0, 0.0, 0.0, 0.0, 0.0, 0.0, 0.0, 0.0, 0.01, 0.01, 0.0, 0.0, 0.02, 0.0, 0.0, 0.0, 0.01, 0.01, 0.0, 0.0, 0.0, 0.0, 0.01, 0.0, 0.0, 0.0, 0.0, 0.01, 0.0, 0.0, 0.0, 0.0, 0.0, 0.0], "other_optical_frequencies_cm-1": [], "highest_polar_longitudinal_frequency_cm-1": 3579}, "structure": {"cell": {"a": 9.191, "b": 9.359, "c": 12.602, "beta": 94.16}, "sites": [["K", "4a", 0, 0.1312, 0], ["K", "4a", 0.1235, 0.2521, 0.7133], ["H", "4a", 0.0234, 0.0426, 0.2749], ["H", "4a", 0.0865, 0.2119, 0.4627], ["H", "4a", 0.158, 0.4565, 0.4626], ["H", "4a", 0.2085, 0.4835, 0.0776], ["H", "4a", 0.2255, 0.1249, 0.4848], ["H", "4a", 0.2642, 0.3293, 0.9481], ["H", "4a", 0.2855, 0.1393, 0.1616], ["H", "4a", 0.3038, 0.1367, 0.3339], ["H", "4a", 0.3362, 0.143, 0.0469], ["H", "4a", 0.3594, 0.2079, 0.8979], ["H", "4a", 0.3678, 0.4692, 0.2637], ["H", "4a", 0.3983, 0.0633, 0.64], ["H", "4a", 0.4267, 0.0346, 0.3831], ["As", "4a", 0.0802, 0.339, 0.2497], ["O", "4a", 0.026, 0.3651, 0.3735], ["O", "4a", 0.1303, 0.141, 0.5121], ["O", "4a", 0.1486, 0.1741, 0.237], ["O", "4a", 0.1866, 0.4701, 0.2107], ["O", "4a", 0.2373, 0.4944, 0.004], ["O", "4a", 0.2632, 0.2288, 0.9241], ["O", "4a", 0.3665, 0.1093, 0.1187], ["O", "4a", 0.3804, 0.1277, 0.3917], ["O", "4a", 0.4214, 0.1637, 0.6629], ["O", "4a", 0.4681, 0.4586, 0.295]], "relaxed_in": "r²SCAN", "starting_structure": "a calculated one from the Materials Project"}, "ground_state": {"method": "r²SCAN", "program": "dft", "energy_above_hull_meV_per_atom": 0, "magnetic_order": "none"}, "notes_on_the_results": {"notes": ["Of the 2.98 that the ions add to the mean permittivity, 0.21 comes from the vibration at 75 cm⁻¹ (kinetic energy 49% O, 33% K and 14% As). The lowest vibration that adds 0.1 or more is at 45 cm⁻¹ (50% O, 24% K and 22% As), and adds 0.11. The polar vibrations' mean frequency, weighted by what each adds and taken over inverse squares, is 99 cm⁻¹.", "The lowest optical vibration's kinetic energy is 43% O, 29% K and 26% As, and the highest one's 93% H."], "on_the_method": {"known_error": "In our tests against measurements, in r²SCAN, electronic permittivities of main-group and closed-shell compounds were typically 4% too high (65 crystals), and static ones under 20 were 4% off (85, mostly measured at room temperature), but no tested crystal was molecular or hydrogen-bonded."}}, "run_times": {"this_property": ["r²SCAN DFPT Γ-point phonons, permittivity and Born charges with their ground state (52 atoms, 18 k-points, further k-points of its own for the field's response): 6.6 min on 16 vCPUs (Intel Xeon)."]}}